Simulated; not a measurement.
{"material": "HfRuP", "space_group": "P-62m (189)", "method": "Plane-wave PAW DFT in our DFT code, on a perfect, fully ordered crystal, which may really be disordered, or stable only at another pressure or temperature. The main method, r²SCAN, relaxed it at 0 K within its space group, and searched its primitive cell for a lower electronic or magnetic state. Its Fermi surface is in r²SCAN, PBEsol, LAK (the meta-GGA of Lebeda, Aschebrock and Kümmel), HSE06 and r²SCAN with spin–orbit coupling, all from that structure and any moments, with no further search. Spin–orbit coupling is left out unless it's named. The interpolated bands were cut into sheets at a row of energies, for a thermal mean at 295 K, and Chambers's formula was summed over the electrons' semiclassical orbits on them, without magnetic breakdown. Except in any section on phonons, the scattering isn't calculated. Every state is assumed to have either the same mean free path λ or the same relaxation time, whose size then cancels from the weak-field Hall coefficient. In r²SCAN with spin–orbit coupling the sheets are the program's coarser ones, since the run with the usual ones failed. The Hall tensors for assumed scattering in r²SCAN with spin–orbit coupling, at 295 K, and any bands' parts of them, come instead from further runs, in which our own code summed the weak-field limit of Chambers's formula over the sheets' triangles, with no orbits. Those sheets were cut at the usual accuracy, though in r²SCAN with spin–orbit coupling without the program's optional refinement.", "definitions": "The Hall tensor R is that of E = (R B) × J, and is negative for electrons. Its mean is a third of its trace. The Hall density is 1/|eR|, from that mean, and counts the carriers only for a single round pocket. ρλ is the resistivity times an equal path, and its mean is that of the mean conductivity. The Hall mobility is the size of the mean R over the mean resistivity, so in an anisotropic metal it mixes directions. It's left out where the anisotropy is extreme, or puts it above the mobility for every choice of axes. The ballistic conductance is per area of the named plane. x lies along a, y in the plane of a and b, and z at right angles to both.", "tests": "Our tests, as shares of a Hall tensor's largest component (or of 0.5e-10 m³/C, if that is more), for assumed scattering: in the main method, finer meshes and sheets moved about 4,000 metals' tensors at 0 K by a median 0.3%, about one in 100 by over 10%, and the worst by 56%. Our own sum over the triangles stands in for the orbits where the usual sheets failed, where ρλ differs over tenfold between directions, or where the tensors at 0 and 295 K lie very far apart. In PBEsol, VASP with BoltzTraP2 repeated 131 cells of up to 8 atoms within a median 2.5% for equal paths and 5% for equal times, though a tenth were over about 20% off, and the worst 73%. The finer settings moved the mean transverse magnetoresistance at 100 T nm by a median 0.3% of itself and up to 20%, where it's over 0.001%. HSE06's k-mesh is twice as coarse as the others', and neither it nor the phonons' meshes were tested.", "lab_check": "Our Hall coefficients missed their lab check, which was fixed beforehand for equal paths. In 15 nonmagnetic compounds at room temperature, two of them silicides and none an aluminide, the main method's differed from the measured ones by a median 59%, with one sign wrong, and 5 of 14 elements' signs were wrong too. For equal times the compounds' differed by 57%, with no sign wrong. With the phonons' own scattering they differed by 39%, with no sign wrong, in the 14 that gave a value. Most of the measurements are of films or were read off figures, and three doubtful ones were left out. Other studies of three of our worst misses, which we looked for only afterwards, differ from those used by up to tenfold and lie nearer to ours, so these figures may overstate our errors up to twofold.", "series": ["Crystals in P-62m with 1+2 P, 3 Ru and 3 X in the primitive cell: Hall coefficients", "Crystals in P-62m with 3 Hf, 1+2 P and 3 X in the primitive cell: Hall coefficients", "Crystals in P-62m with 3 Hf, 3 Ru and 1+2 X in the primitive cell: Hall coefficients"], "doubts": ["Some of these results are doubtful; see the notes after them."], "with_the_phonons'_scattering": "Its phonons weren't calculated, so its stability is unchecked too.", "Hall_coefficient_at_295_K_for_assumed_scattering_1e-10_m3_C": {"r²SCAN": {"equal_mean_free_paths": {"field along a": 0.847, "field along c": 21.1, "mean": 7.58}, "equal_relaxation_times": {"field along a": -0.206, "field along c": 18.1, "mean": 5.88}}, "PBEsol": {"equal_mean_free_paths": {"field along a": 1.41, "field along c": 20.9, "mean": 7.92}, "equal_relaxation_times": {"field along a": 0.271, "field along c": 18.3, "mean": 6.27}}, "LAK": {"equal_mean_free_paths": {"field along a": 0.31, "field along c": 19.6, "mean": 6.74}, "equal_relaxation_times": {"field along a": -0.406, "field along c": 17.2, "mean": 5.47}}, "HSE06": {"equal_mean_free_paths": {"field along a": 1.02, "field along c": 11.8, "mean": 4.63}, "equal_relaxation_times": {"field along a": 1.75, "field along c": 15.0, "mean": 6.16}}, "r²SCAN with spin–orbit coupling": {"equal_mean_free_paths": {"field along a": 0.338, "field along c": 19.8, "mean": 6.82}, "equal_relaxation_times": {"field along a": -0.875, "field along c": 17.6, "mean": 5.27}}}, "its_mean_for_equal_paths": {"sign": "All 5 methods with a value have it positive, though they share that assumption.", "range_across_methods_1e-10_m3_C": 3.29, "as_percent_of_their_mean_size": 49.0}, "from_that_mean": {"r²SCAN": {"sign": "as of holes", "Hall_density_1e22_per_cm3": 0.823, "Hall_density_per_atom": 0.123, "Hall_mobility_for_each_nm_of_path_cm2_V_s": 4.75}, "PBEsol": {"sign": "as of holes", "Hall_density_1e22_per_cm3": 0.788, "Hall_density_per_atom": 0.117, "Hall_mobility_for_each_nm_of_path_cm2_V_s": 5.03}, "LAK": {"sign": "as of holes", "Hall_density_1e22_per_cm3": 0.927, "Hall_density_per_atom": 0.138, "Hall_mobility_for_each_nm_of_path_cm2_V_s": 4.16}, "HSE06": {"sign": "as of holes", "Hall_density_1e22_per_cm3": 1.35, "Hall_density_per_atom": 0.201, "Hall_mobility_for_each_nm_of_path_cm2_V_s": 2.39}, "r²SCAN with spin–orbit coupling": {"sign": "as of holes", "Hall_density_1e22_per_cm3": 0.916, "Hall_density_per_atom": 0.136, "Hall_mobility_for_each_nm_of_path_cm2_V_s": 4.13}}, "by_band_in_r²SCAN_for_equal_paths": {"about": "The bands near the Fermi level, upwards in energy, but for those with next to no part. Two that a screw axis sticks together on a face of the zone count as one.", "bands": [{"percent_of_the_conductivity": 0.8, "part_of_the_mean_Hall_coefficient_1e-10_m3_C": 0.544}, {"percent_of_the_conductivity": 38.0, "part_of_the_mean_Hall_coefficient_1e-10_m3_C": 6.2}, {"percent_of_the_conductivity": 56.3, "part_of_the_mean_Hall_coefficient_1e-10_m3_C": 2.35}, {"percent_of_the_conductivity": 4.9, "part_of_the_mean_Hall_coefficient_1e-10_m3_C": -1.52}]}, "magnetoresistance": {"about": "The rise of the resistivity in a field, in % and to no finer than 0.001, for equal paths. It depends only on the field times the path. A mean is over fields and currents along x, y and z. These values have no lab check.", "transverse_mean": {"r²SCAN": {"100 T nm": 2.5, "1000 T nm": 58.0}, "PBEsol": {"100 T nm": 2.7, "1000 T nm": 63.0}, "LAK": {"100 T nm": 2.4, "1000 T nm": 55.0}, "HSE06": {"100 T nm": 1.5, "1000 T nm": 31.0}, "r²SCAN with spin–orbit coupling": {"100 T nm": 2.5, "1000 T nm": 56.0}}, "longitudinal_mean": {"r²SCAN": {"100 T nm": 1.2, "1000 T nm": 25.0}, "PBEsol": {"100 T nm": 1.2, "1000 T nm": 25.0}, "LAK": {"100 T nm": 1.2, "1000 T nm": 25.0}, "HSE06": {"100 T nm": 0.7, "1000 T nm": 15.0}, "r²SCAN with spin–orbit coupling": {"100 T nm": 1.1, "1000 T nm": 24.0}}, "in_r²SCAN_at_100_T_nm": {"field along x": {"current along x": 1.7, "current along y": 3.8, "current along z": 0.97}, "field along y": {"current along x": 3.8, "current along y": 1.7, "current along z": 0.97}, "field along z": {"current along x": 2.8, "current along y": 2.8, "current along z": 0.22}}}, "Fermi_surface": {"r²SCAN": {"rho_lambda_1e-16_ohm_m2": {"along a": 33.0, "along c": 7.85, "mean": 16.0}, "mean_speed_1e5_m_s": 2.99, "ballistic_conductance_1e15_S_m2": {"(0001)": 0.723, "(10-10)": 0.279, "(11-20)": 0.279, "(10-11)": 0.631}}, "PBEsol": {"rho_lambda_1e-16_ohm_m2": {"along a": 33.1, "along c": 7.69, "mean": 15.8}, "mean_speed_1e5_m_s": 2.85, "ballistic_conductance_1e15_S_m2": {"(0001)": 0.739, "(10-10)": 0.281, "(11-20)": 0.281, "(10-11)": 0.641}}, "LAK": {"rho_lambda_1e-16_ohm_m2": {"along a": 32.6, "along c": 8.07, "mean": 16.2}, "mean_speed_1e5_m_s": 3.06, "ballistic_conductance_1e15_S_m2": {"(0001)": 0.706, "(10-10)": 0.28, "(11-20)": 0.28, "(10-11)": 0.619}}, "HSE06": {"rho_lambda_1e-16_ohm_m2": {"along a": 29.3, "along c": 11.5, "mean": 19.3}, "mean_speed_1e5_m_s": 3.6, "ballistic_conductance_1e15_S_m2": {"(0001)": 0.527, "(10-10)": 0.285, "(11-20)": 0.285, "(10-11)": 0.474}}, "r²SCAN with spin–orbit coupling": {"rho_lambda_1e-16_ohm_m2": {"along a": 34.3, "along c": 8.11, "mean": 16.5}, "mean_speed_1e5_m_s": 2.98, "ballistic_conductance_1e15_S_m2": {"(0001)": 0.696, "(10-10)": 0.265, "(11-20)": 0.265, "(10-11)": 0.61}}}, "at_0_K": {"Hall_coefficient_1e-10_m3_C": {"r²SCAN": {"equal_mean_free_paths": {"field along a": 2.77, "field along c": 23.6, "mean": 9.71}, "equal_relaxation_times": {"field along a": 0.123, "field along c": 20.5, "mean": 6.91}}}, "largest_change_of_a_component_with_finer_meshes_and_sheets_in_r²SCAN": {"equal_mean_free_paths": {"1e-10_m3_C": 0.087, "percent_of_the_largest_component": 0.4}, "equal_relaxation_times": {"1e-10_m3_C": 0.052, "percent_of_the_largest_component": 0.3}}}, "copper_calculated_likewise": {"Hall_coefficient_at_295_K_1e-10_m3_C": {"with_the_phonons'_scattering": {"r²SCAN": -0.399, "PBEsol": -0.389, "RPBE": -0.477}, "equal_mean_free_paths": {"r²SCAN": -0.357, "PBEsol": -0.358, "LAK": -0.35, "HSE06": -0.375}, "equal_relaxation_times": {"r²SCAN": -0.452, "PBEsol": -0.453, "LAK": -0.444, "HSE06": -0.472}}, "transverse_magnetoresistance_at_100_T_nm_percent": {"r²SCAN": 0.027, "PBEsol": 0.027, "LAK": 0.027, "HSE06": 0.028}}, "structure_in_r²SCAN": {"conventional_cell": {"lengths_A": [6.3974, 6.3974, 3.7801], "angles_deg": [90.0, 90.0, 120.0]}, "primitive_vectors_A": [[6.3974, 0.0, 0.0], [-3.1987, 5.5403, 0.0], [0.0, 0.0, 3.7801]], "fractional_sites": [["Hf", 0.4164, 0.0, 0.0], ["Hf", 0.0, 0.4164, 0.0], ["Hf", 0.5836, 0.5836, 0.0], ["Ru", 0.7536, 0.0, 0.5], ["Ru", 0.0, 0.7536, 0.5], ["Ru", 0.2464, 0.2464, 0.5], ["P", 0.0, 0.0, 0.0], ["P", 0.3333, 0.6667, 0.5], ["P", 0.6667, 0.3333, 0.5]]}, "notes_on_the_results": {"doubts": ["In HSE06 the program warned of a possible lower state, with a gap or unpaired spins, though true metals can get that warning too. None was searched for.", "For a field along at least one axis, the Hall coefficient's sign depends on the scattering.", "In r²SCAN its ρλ differs 4.2-fold between directions, so a polycrystal's Hall coefficient can lie far from this mean."]}, "run_times": ["r²SCAN relaxation of the crystal, with a search for lower electronic states, in our DFT code (9 atoms): 320 s on 32 vCPUs (Intel Xeon).", "r²SCAN Fermi sheets at 295 K, with their orbits in a magnetic field, in our DFT code (9 atoms): 308 s on 16 vCPUs (AMD EPYC).", "r²SCAN Fermi sheets at 0 K, with their orbits in a magnetic field, in our DFT code, 2 runs (9 atoms): 98 to 100 s each on 16 vCPUs (AMD EPYC, Intel Xeon).", "PBEsol Fermi sheets at 295 K, with their orbits in a magnetic field, in our DFT code (9 atoms): 607 s on 16 vCPUs (AMD EPYC 9755).", "LAK Fermi sheets at 295 K, with their orbits in a magnetic field, in our DFT code (9 atoms): 330 s on 16 vCPUs (Intel Xeon).", "HSE06 Fermi sheets at 295 K, with their orbits in a magnetic field, in our DFT code (9 atoms): 181 s on 16 vCPUs (Intel Xeon).", "r²SCAN with spin–orbit coupling Fermi sheets at 295 K, with their orbits in a magnetic field, in our DFT code, in which at least one calculation stopped for want of memory: 275 s on 16 vCPUs (Intel Xeon).", "r²SCAN with spin–orbit coupling Fermi sheets at 295 K, with their orbits in a magnetic field, in our DFT code (9 atoms): 136 s on 16 vCPUs (Intel Xeon).", "r²SCAN with spin–orbit coupling Fermi sheets at 295 K, for the sum over their triangles, in our DFT code (9 atoms): 140 s on 16 vCPUs (AMD EPYC)."]}